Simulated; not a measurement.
{"formula": "TlBaUBr6", "space_group": "P-31c", "property": "refractive index and optical absorption", "method": {"name": "r²SCAN+U by independent particles, moved to HSE06's gap, without excitons, local fields, phonons or spin–orbit coupling", "program": "dft", "known_error": "We have no test on magnets, and in our tests on 54 other crystals with direct gaps over 1.2 eV, it missed the refractive index measured below the gap by 3% on average."}, "notes": ["In a magnet one shift for all transitions is crude, and those within an ion's own shell, which colour many such crystals, are missing. With Tl and uranium, spin–orbit coupling could lower the edge by anything from almost nothing to about 1.2 eV, and no value from this spectrum is corrected for that. If p, d or f levels of Tl and uranium form a band edge, spin–orbit coupling mixes them, which can brighten a weak or forbidden transition, though not one that parity forbids. r²SCAN+U misplaces the f levels of uranium, so the transitions from or to them are unreliable.", "Spin–orbit coupling, which is left out, splits a partly filled f shell, and may change the gap and this spectrum markedly.", "The onsets share the error of HSE06's gap. We have no test on such magnets, and in our tests on four magnetic dioxides of actinides HSE06 missed the measured gap by 0.3 eV on average.", "The remaining notes are on the crystal's structure and ground state.", "The ground state's moments on uranium are the spins alone, without the orbital moments that spin–orbit coupling brings. The real moments on uranium, and their order, may be quite different, or they may vanish.", "In our tests on UO₂, CeO₂ and CeF₃, the gap in r²SCAN+U was about 1 to 3 eV too narrow (against the measured gaps in Chen and Kaltsoyannis, J. Phys. Chem. C 126, 11426, 2022; Lukens et al., Chemical Science, 2023; and Itoh et al., Journal of Luminescence, 2009).", "With spin–orbit coupling a gap in r²SCAN+U is usually too narrow, so it needn't be nearer the real one than the gap without.", "r²SCAN+U can choose the wrong magnetic order, or give one to a crystal that really has none."], "caution": "The crystal's structure or ground state is in some doubt; see the notes after the results.", "structure": {"cell": {"a": 8.076, "c": 13.398}, "sites": [["Tl", "2b", 0, 0, 0], ["Ba", "2c", "1/3", "2/3", 0.25], ["U", "2d", "2/3", "1/3", 0.25], ["Br", "12i", 0.0282, 0.3719, 0.627]], "relaxed_in": "r²SCAN+U (U = 1 eV on uranium)", "starting_structure": "a calculated one from the Alexandria database"}, "values": {"refractive_index_at_long_wavelengths": 1.82, "electronic_permittivity": 3.3, "refractive_index_at_589_nm": 1.88, "refractive_index_at_589_nm_by_polarisation": {"across c": 1.89, "along c": 1.85}, "birefringence_at_long_wavelengths": 0.041, "birefringence_at_589_nm": 0.045, "abbe_number": 15, "onset_of_direct_absorption_at_1_per_μm_eV": 2.98, "onset_above_band_gap_eV": 0.01, "onset_of_direct_absorption_at_10_per_μm_eV": 5.34, "direct_absorption_at_589_nm_per_μm": 0, "efficiency_of_an_ideal_solar_cell_0.5_μm_thick_by_direct_absorption_percent": 4.6}, "ground_state": {"method": "r²SCAN+U", "program": "dft", "energy_above_hull_meV_per_atom": 64, "magnetic_order": "ferromagnetic", "kind_of_order_is_decided_in_this_method": false}, "notes_on_the_results": {"notes": ["Every transition is moved up by 0.58 eV, which makes the least direct gap 2.97 eV, as in HSE06. That is also its band gap, to within 0.02 eV.", "The transition across r²SCAN+U's least direct gap, at M, is weak: its Kane energy 2|p|²/m is 0.25 eV, as a mean over polarisations (0.21 across c and 0.33 along c). That is summed over the 6 transitions within about 0.03 eV of the lowest. The first transition at that point whose mean Kane energy is 1 eV or more lies 2.51 eV higher.", "The polarisations' onsets lie close together: their spread, from where one reaches 1 per μm to where all do, is 0.02 eV.", "Up to 10 eV, the mean ε₂, smoothed by 0.1 eV, has peaks of 0.81 at 3.3 eV, 5.2 at 6.4 eV and 3.9 at 9.3 eV.", "Sunlight (AM1.5G) offers 2.1 mA/cm² above the band gap of 2.96 eV, of which a film 500 nm thick on a mirror, with no reflection at its front, absorbs 1.9. With only the radiative loss of a perfect absorber with that gap, a film's efficiency would be 4.6%.", "The remaining notes are on the crystal's structure and ground state.", "The magnetic order is undecided, since the lowest states are too close to rank with confidence. The spins lie 8.1 Å or more apart and hardly couple, so they would be paramagnetic at all but the lowest temperatures.", "The gap depends on the order: in r²SCAN+U and on the same k-points, another state, with opposed spins and no net moment, has a gap that is 0.09 eV wider."]}, "run_times": {"this_property": ["HSE06 single point with band energies (18 atoms, 12 k-points, bands at 3 k-points, spin-polarised): 5.1 min on 16 vCPUs (AMD EPYC).", "HSE06 single point with band energies (18 atoms, 12 k-points, bands at 3 k-points, spin-polarised): 6.0 min on 32 vCPUs (Intel Xeon).", "PBEsol+U single point, 4 runs (18 atoms, 2×2×2 k-mesh, spin-polarised): 17 s to 8.8 min each on 4 vCPUs (Intel Xeon), summing to 17 min.", "PBEsol+U single point (18 atoms, 2×2×2 k-mesh, spin-polarised): 27 s on 16 vCPUs (AMD EPYC).", "PBEsol+U search for the lowest filling of the orbitals (18 atoms, 2×2×2 k-mesh, spin-polarised, light settings): 13 min on 4 vCPUs (Intel Xeon).", "r²SCAN+U single point with independent-particle optics, 2 runs (18 atoms, 75 k-points, spin-polarised): 69 s (1 k-point for the optics, 74 empty bands) and 9.9 min (159 empty bands, k·p interpolation between the k-points) on 16 vCPUs.", "Together these used 9.6 vCPU-hours."]}}